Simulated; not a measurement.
{"formula": "Na2Ba2UO2S4", "space_group": "P-1", "property": "point defect", "of": {"defect": "N on O's site"}, "method": {"name": "HSE06 supercell at one k-point, with the atoms held where r²SCAN left them after a search in PBEsol, and corrected for its size", "program": "VASP 6.6.1, with our DFT code for the band gap and the permittivities, and pydefect 0.10.1 for the correction", "known_error": "Only two deep acceptors' levels were checked, which were 0.06 and 0.13 eV deeper than measured; it binds localised holes less deeply than our study in r²SCAN, by up to 2 eV in the widest gaps."}, "notes": ["Charges from +1 to −1 were calculated, in a supercell of 55 atoms whose images lie 10.6 Å apart. There, at one mean-value k-point, away from Γ, VASP relaxed eleven defect structures with PBEsol, and then, with r²SCAN, the best at each charge that the defect held. A relaxation stops, often at its first step in the second functional, once it is predicted to gain under 4 meV more in the first or 8 meV in the second, and that gain is counted. One that runs out of steps may have up to 50 meV left. The size correction (after Kumagai and Oba) uses a static permittivity of 10.6 to 15.3 by axis.", "Only the nearest neighbours are listed, so longer bonds may be left out.", "The remaining notes are on the crystal's structure and ground state.", "The gap in r²SCAN is typically 20 to 30% too narrow, by our tests."], "caution": "Some of these results are doubtful; see the notes after them.", "values": {"host_band_gap_eV": 2.56, "stable_charges": [0, -1], "further_charges_may_be_stable": true, "transition_levels": [{"charges": "0/-1", "above_valence_band_eV": null, "below_conduction_band_eV": null}]}, "structure": {"cell": {"a": 6.394, "b": 6.744, "c": 6.793, "alpha": 81.21, "beta": 67.13, "gamma": 72.77}, "sites": [["Na", "2i", 0.1291, 0.4063, 0.2104], ["Ba", "2i", 0.4187, 0.8095, 0.3247], ["U", "1a", 0, 0, 0], ["O", "2i", 0.2353, 0.0845, 0.0445], ["S", "2i", 0.1016, 0.1988, 0.6177], ["S", "2i", 0.319, 0.6576, 0.8196]], "relaxed_in": "r²SCAN", "starting_structure": "a measured one from the Crystallography Open Database"}, "ground_state": {"method": "r²SCAN", "program": "our DFT code", "energy_above_hull_meV_per_atom": 0, "magnetic_order": "none"}, "notes_on_the_results": {"notes": ["VASP then ran HSE06 on three of the defect's structures and on the perfect cell, with the atoms held. Those are the states that were stable in r²SCAN or might become so, and the hybrid hasn't tested any other charge. The valence-band top is the perfect cell's highest level, moved by r²SCAN's step from its k-point to the true top, and the gap of 2.6 eV is HSE06's by our DFT code. These values leave out spin–orbit coupling, which narrows the ground state's gap by 0.07 eV.", "As the Fermi level rises through the gap, the defect's charge goes from 0 to −1. (0/−1) isn't settled: at a charge of 0, the study in r²SCAN, with self-interaction taken out, traps its hole, and the hybrid binds it less than that study does, and by under 0.6 eV if at all, on a structure from that study. It isn't known whether the defect can turn positive.", "Counting from the valence-band top, the study from r²SCAN's energies, in the same gap, has (0/−1) at 0.87 eV. That study's energy at a charge of 0 isn't plain r²SCAN's, whose self-interaction tends to spread a carrier. The trapped hole's energy is taken from its orbital, as calculated in the same structure without that carrier.", "At a charge of −1, it has 1 U at 1.84 Å, where O had 1 U at 1.90 Å.", "At a charge of −1, HSE06 leaves a force of 1.4 eV/Å, net of any in the perfect cell, on an atom, so that state might gain up to some tenths of an eV by relaxing. With self-interaction taken out, the study in r²SCAN traps a hole 0.87 eV from the valence-band top, at a charge of 0. Methods can differ by half an eV or more on such a carrier, even on one structure.", "Much of the conduction-band bottom lies on U, whose 5f levels r²SCAN misplaces, so the defect's levels are less sure than usual.", "These further numbers aren't settled. A state at a charge of 0 isn't counted, since a carrier is bound less than in r²SCAN with its self-interaction taken out. If it is counted, then by HSE06's own states, at 0 and −1, (0/−1) lies 0.49 eV above the valence-band top.", "No starting structure put a second hole into the first one's distortion, so a state with two may lie lower than any here, which would deepen its level or add one.", "HSE06 often makes so wide a gap too narrow, by a few tenths of an eV or, in the widest, by over 2 eV, so levels may lie further from one edge or both than is given, and one just inside the true gap may be missed."]}, "run_times": {"this_property": ["Our DFT code, r²SCAN single point (11 atoms, 36 k-points): 7 s on 4 vCPUs (AMD EPYC).", "Our DFT code, HSE06 single point with band energies (11 atoms, 75 k-points, bands at 4 k-points): 3.0 min on 32 vCPUs (AMD EPYC).", "Our DFT code, r²SCAN single point with band energies (11 atoms, 80 k-points, bands at 4 k-points): 20 s on 4 vCPUs (AMD EPYC).", "Our DFT code, r²SCAN DFPT Γ-point phonons, permittivity and Born charges with their ground state (11 atoms, 120 k-points, 288-point k-mesh for the field's response in a reduced basis, 8×8×8 k-mesh for the sum of the electric susceptibility): 7.3 min on 16 vCPUs (AMD EPYC).", "pydefect, finite-size charge corrections, 16 runs: 2 to 3 s each on 4 vCPUs, summing to 36 s.", "Its runs, timed or not, include those on the perfect crystal, and the semilocal search for the defect's structures."]}}